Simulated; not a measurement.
{"property": "capture of carriers at a defect's level", "host": "zinc-blende GaAs", "formula": "GaAs", "space_group": "F-43m", "defect": "Ga on a site of As", "symbol": "Ga_As", "level": "(-1/-2)", "series": ["Capture at the levels of Ga_As in zinc-blende GaAs", "Capture at the (-1/-2) level of Ga_As in zinc-blende GaAs, alone and with a neighbouring defect", "Capture at the (-1/-2) level of defects on a site of As in zinc-blende GaAs", "Capture at the (-1/-2) level of Ga on an anion's site, in several hosts"], "method": "Every value is calculated by DFT, and not measured, in our plane-wave PAW DFT code. Each is under its method's name: the screened hybrid HSE06; DD-r²SCAN, which is r²SCAN with a share of 1/ε∞ = 0.086 of unscreened exact exchange; the middle-range hybrid HISS; or plain r²SCAN, whose gap is too narrow. The cell has 216 sites, on r²SCAN's lattice, with one mean-value k-point and smooth cutoffs centred on 300 eV (HSE06 and HISS) and 360 eV (DD-r²SCAN and r²SCAN). The defect's runs and the band edges take large frozen cores for As. Each charge's start came from a search of many sites, shapes and spins in r²SCAN and HSE06, on an earlier build. HSE06 relaxed those starts. To find two states that a downhill path joins, one charge's structure is then given the other charge and relaxed. Each method relaxed both states at those spins, and followed each along the line through the minima, with closed shells kept unpolarised. Lower electronic states were searched for at both minima's structures, and not at the other points. The points take a looser SCF tolerance than the default, which moved a test's energy by under 0.2 meV. Where the carrier leaves its orbital on the defect, the difference of the two curves is extended as a straight line. Levels have Kumagai and Oba's correction (Phys. Rev. B 89, 195205), and count from that method's own band edges. The ions beyond the cell are added, as a second vibration that a point charge displaces, to the relaxation energies, Huang–Rhys factors, light, barriers and cross-sections. Cross-sections follow Alkauskas, Yan and Van de Walle (Phys. Rev. B 90, 075202), on each method's anharmonic curves. All take HSE06's electron–phonon coupling with the bands within 26 meV of the edge, uncorrected for the cell's charge, and a point charge's Sommerfeld factor at HSE06's harmonic mean mass. That analysis is by our own code. There is no spin–orbit coupling, dispersion term, vibrational entropy or narrowing of the gap by vibrations.", "lab_check": {"result": "This kind missed most of the marks that were set before it was compared with measurements. Only its levels passed. The figures are HSE06's, mostly for Si, Ge and GaN, and no gate oxide or silicon nitride was checked.", "levels": "Passed in HSE06 and DD-r²SCAN, and missed in the other two. 55 of 57 were found, and missed by 0.13 eV on average (10% of the gap), and by up to 0.67. DD-r²SCAN's missed by 0.13, HISS's by 0.18 and r²SCAN's by 0.28. Differences within a host missed by 0.14 eV, which is 90% of their mean size, though those over 0.2 eV had the right sign in 93% of pairs. The only three in oxides (Ga₂O₃ and ZnO) were all about 0.4 eV too shallow (34 to 71% of their depth). HSE06's gaps of GaN and AlN are 8% too narrow, and the other hybrids' 5 to 16% too wide. Oxides' gaps may be further off.", "relaxation_energies": "Missed. 20 were too large by 0.17 eV on average (53% of the measured mean), as an offset and not a factor, and the other hybrids' were larger still. In GaN about 0.07 eV of that comes from how the measured ones are defined. Changes within a host were good to 28%, and those over 0.1 eV had the right sign in 96% of pairs. Ten phonon energies were 37% too low, largely as they leave out the ions beyond the cell.", "light": "Missed. All 16 energies were too low, by 0.45 eV on average (17%; DD-r²SCAN's missed by 12% and HISS's by 11%) and by up to 1.3 in ZnO, though changes over 0.2 eV within a host all had the right sign. Ten widths in GaN were within 11% on average, but their order was unreliable.", "cross_sections": "Missed badly. 30 of 44 got a value. The 16 that release under three times their relaxation energy were off by a median factor of 10, and by up to 10⁵. The other 14 were off by a median factor of about 6,000, and by up to 10¹⁰ or more, nearly all too low, as were all 7 at attractive centres.", "barriers": "Missed. The cross-sections' own had a value for only 11, which missed by 0.02 eV on average, or as much as their size. Of the 16 classical barriers on the curves, 8 were under 0.1 eV, and the rest were 0.12 to 2.3 eV. So a high barrier or a small cross-section here doesn't show that the real capture is slow."}, "known_error": "A random sample, of 69 levels of 25 defects, was repeated in HSE06 in a cell about twice as large, at one k-point. In gaps over 2 eV the levels moved by 0.3% of the gap on average, the relaxation energies by 1.5% of their mean and the barriers by 5% of theirs. In narrower gaps those were 1.3%, 7% and 27%, the last mostly in a few cases. Cross-sections typically moved under twofold, but at worst by over 10⁵ (in Ge). By the later, fuller set of those repeats, about one in nine distances between the minima, and one in seven Huang–Rhys factors, moved by 10% or more. Searching 26 crossings in all coordinates changed their barriers by about 20% of their mean, and lowered 5 by over 0.1 eV. In a small cell, VASP's HSE06 repeated 172 sums of the two relaxation energies to 0.3% of their mean in the wider gaps, and to 0.5% in the narrower. In one more it ended in another electronic state, and was 55% higher. A barrier that rests on an extended curve is rough. Searching 61 defects again, with three times the random moves, found a lower state at 7 of their 183 stable charges (4%).", "definitions": "Q is the mass-weighted distance along the straight line from the higher charge's minimum (x = 0) to the lower's (x = 1). A charge's relaxation energy is its energy at the other's structure above its own minimum. Its phonon energy is from the cell's curvature along Q about that minimum, and its Huang–Rhys factor counts the phonons in its relaxation. A barrier on the curves is the least classical energy at which the two states meet, with the carrier at its band's edge. Tunnelling or a crossing off the line can make a real activation energy far lower, and a repulsive centre's field adds to it. Marcus's is (released − λ)²/4λ, for the mean relaxation energy λ, where the two are within twofold. A capture is inverted if it releases more than the final charge's relaxation energy. Light's energies are vertical ones, between the level and that band's edge. They're given where they lie in the gap and both charges keep the carrier on the defect, and don't show that it glows. A width is at half height, for a Gaussian. It takes one vibration along the line for all those in the cell, and so is narrower than they would give wherever soft and stiff ones both take part. A cross-section is for direct capture by many phonons alone, into one final structure, and is the coefficient over √(3kT/m), with the density-of-states mass. It leaves out capture through excited or hydrogen-like states, other vibrations, Auger capture and light, so a real one can be far larger. The carrier is taken to be in its band, though many oxides trap holes by themselves. A host's atom between the sites, with an empty site beside it, has sometimes just swung aside by about 1 Å, with its bonds whole. A small v is a vacancy.", "notes_with_values_in_HSE06_unless_they_name_another_method": ["Some of these results are doubtful; see the notes after them."], "band_gap_eV": {"HSE06": 1.35, "DD-r²SCAN": 1.35, "HISS": 1.72, "r²SCAN": 0.96}, "level_above_valence_band_eV": {"HSE06": 0.75, "DD-r²SCAN": 0.75, "HISS": 0.89, "r²SCAN": 0.56}, "distance_between_the_minima_u½Å": {"HSE06": 2.42, "DD-r²SCAN": 2.3, "HISS": 2.38, "r²SCAN": 2.19}, "longest_move_of_an_atom_Å": {"HSE06": 0.11, "DD-r²SCAN": 0.1, "HISS": 0.13, "r²SCAN": 0.09}, "part_of_each_relaxation_energy_from_ions_beyond_the_cell_eV": 0.01, "states": [{"charge": -1, "net_spin_μB": 1, "structure_in_HSE06": "One Ga lies on a 4-fold site of As, with 4 Ga at 2.39 to 2.55 Å.", "relaxation_energy_eV": {"HSE06": 0.2, "DD-r²SCAN": 0.18, "HISS": 0.25, "r²SCAN": 0.14}, "phonon_energy_meV": {"HSE06": 16, "DD-r²SCAN": 16, "HISS": 18, "r²SCAN": 15}, "Huang_Rhys_factor": {"HSE06": 12.0, "DD-r²SCAN": 11.0, "HISS": 13.0, "r²SCAN": 8.9}}, {"charge": -2, "net_spin_μB": 0, "structure_in_HSE06": "One Ga lies on a 4-fold site of As, with 4 Ga at 2.37 Å.", "relaxation_energy_eV": {"HSE06": 0.25, "DD-r²SCAN": 0.24, "HISS": 0.31, "r²SCAN": 0.19}, "phonon_energy_meV": {"HSE06": 19, "DD-r²SCAN": 20, "HISS": 22, "r²SCAN": 18}, "Huang_Rhys_factor": {"HSE06": 13.0, "DD-r²SCAN": 12.0, "HISS": 14.0, "r²SCAN": 10.0}}], "electron_capture": {"reaction": "Ga_As(-1) + e⁻ → Ga_As(-2)", "centre": "repulsive", "energy_released_eV": {"HSE06": 0.6, "DD-r²SCAN": 0.6, "HISS": 0.82, "r²SCAN": 0.4}, "barrier_on_the_curves_eV": {"HSE06": 0.1, "DD-r²SCAN": 0.11, "HISS": 0.17, "r²SCAN": 0.04}, "Marcus's_barrier_eV": {"HSE06": 0.16, "DD-r²SCAN": 0.19, "HISS": 0.26, "r²SCAN": 0.08}, "emitted_light_eV": {"HSE06": 0.35, "DD-r²SCAN": 0.37, "HISS": 0.51, "r²SCAN": 0.21}, "its_width_at_0_K_eV": {"HSE06": 0.17, "DD-r²SCAN": 0.16, "HISS": 0.2, "r²SCAN": 0.15}, "absorbed_light_that_frees_the_carrier_eV": {"HSE06": 0.8, "DD-r²SCAN": 0.79, "HISS": 1.07, "r²SCAN": 0.54}, "direct_multiphonon_cross_section_at_300_K_cm²": {"HSE06": 5.2e-19, "DD-r²SCAN": 3e-19, "HISS": 4.6e-20, "r²SCAN": 2.6e-18}, "its_range_among_the_hybrids_in_decades": 1.1, "in_HSE06": {"coupling_eV_per_u½Å": 0.0012, "coupling_taken_at": "Ga_As(-2)", "Sommerfeld_factor_at_300_K": 0.24, "coefficient_at_300_K_cm³_per_s": 2.5e-11, "cross_section_cm²": {"150 K": 4.7e-20, "450 K": 1.4e-18}, "its_activation_energy_near_300_K_eV": 0.07}}, "hole_capture": {"reaction": "Ga_As(-2) + h⁺ → Ga_As(-1)", "centre": "attractive", "energy_released_eV": {"HSE06": 0.75, "DD-r²SCAN": 0.75, "HISS": 0.89, "r²SCAN": 0.56}, "barrier_rests_on_an_extended_curve_in": "HSE06, DD-r²SCAN, HISS and r²SCAN", "barrier_on_the_curves_eV": {"HSE06": 0.59, "DD-r²SCAN": 0.71, "HISS": 0.69, "r²SCAN": 0.48}, "Marcus's_barrier_eV": {"HSE06": 0.3, "DD-r²SCAN": 0.35, "HISS": 0.33, "r²SCAN": 0.24}, "emitted_light_eV": {"HSE06": 0.55, "DD-r²SCAN": 0.56, "HISS": 0.64, "r²SCAN": 0.42}, "its_width_at_0_K_eV": {"HSE06": 0.13, "DD-r²SCAN": 0.12, "HISS": 0.15, "r²SCAN": 0.11}, "absorbed_light_that_frees_the_carrier_eV": {"HSE06": 1.0, "DD-r²SCAN": 0.98, "HISS": 1.21, "r²SCAN": 0.75}, "doubts_on_the_cross_section": "In HSE06 the capture releases over three times its relaxation energy, where one vibration gives far too little, and other routes usually take over. An attractive centre often captures much faster through its hydrogen-like states.", "direct_multiphonon_cross_section_at_300_K_cm²": {"HSE06": 2.5e-19, "DD-r²SCAN": 3e-20, "HISS": 5e-20, "r²SCAN": 5e-18}, "its_range_among_the_hybrids_in_decades": 0.9, "in_HSE06": {"coupling_eV_per_u½Å": 0.026, "coupling_taken_at": "Ga_As(-1)", "Sommerfeld_factor_at_300_K": 8.7, "coefficient_at_300_K_cm³_per_s": 3.8e-12, "cross_section_cm²": {"150 K": 2.5e-21, "450 K": 5.1e-18}, "its_activation_energy_near_300_K_eV": 0.19}}, "agreement_between_methods": {"the_level_lies": {"in the gap's upper half": "HSE06, DD-r²SCAN, HISS and r²SCAN"}, "the_lower_barrier_on_the_curves_is": {"the electron's": "HSE06, DD-r²SCAN, HISS and r²SCAN"}, "the_electron's_capture_is": {"inverted": "HSE06, DD-r²SCAN, HISS and r²SCAN"}, "the_hole's_capture_is": {"inverted": "HSE06, DD-r²SCAN, HISS and r²SCAN"}, "range_of_λ_among_the_hybrids_as_percent_of_its_mean": 31}, "atoms_in_HSE06": {"orbital_that_takes_the_carrier": "By Löwdin's projections at x = 0.5 and one k-point, which can make like atoms differ, it has 22% on Ga1 (mostly p) and 19% on Ga5 (mostly p), and 9% on the half of the atoms that is furthest from the defect.", "bonds_and_near_distances_that_change_most_Å_from_-1_to_-2": ["Ga5–Ga1 2.547 → 2.370", "As4–Ga5 2.446 → 2.484", "As1–Ga6 2.461 → 2.427", "Ga7–As2 2.461 → 2.427", "Ga4–Ga1 2.396 → 2.370", "Ga4–As3 2.455 → 2.481"], "columns": "atom | place at x = 0, in Å from the defect's middle | move to x = 1, in Å | moments at x = 0 and 1, in μB | Bader charges likewise", "nearest_atoms": ["Ga1 | 0.00 0.00 0.00 | -0.05 -0.03 -0.05 | 0.22 0.00 | -0.03 -0.03", "Ga2 | 1.34 -1.46 1.34 | -0.02 0.05 -0.02 | 0.01 0.00 | 0.53 0.53", "Ga3 | 1.32 1.31 -1.50 | 0.01 0.02 0.09 | 0.04 0.00 | 0.54 0.52", "Ga4 | -1.51 1.31 1.32 | 0.09 0.02 0.01 | 0.04 0.00 | 0.54 0.52", "Ga5 | -1.49 -1.44 -1.49 | 0.08 0.03 0.07 | 0.21 0.00 | 0.61 0.52", "As1 | -0.03 -2.86 -2.87 | -0.04 -0.03 -0.02 | 0.05 0.00 | -0.80 -0.82", "As2 | -2.87 -2.86 -0.03 | -0.02 -0.03 -0.04 | 0.05 0.00 | -0.80 -0.82", "As3 | -2.92 -0.02 2.83 | 0.02 0.01 -0.03 | 0.00 0.00 | -0.82 -0.82", "As4 | -2.89 -0.01 -2.89 | 0.01 -0.05 0.01 | 0.04 0.00 | -0.81 -0.82", "Ga6 | -1.45 -4.28 -4.29 | 0.01 -0.02 -0.02 | 0.02 0.00 | 0.80 0.81", "Ga7 | -4.29 -4.28 -1.45 | -0.01 -0.02 0.01 | 0.02 0.00 | 0.80 0.81"]}, "curves_in_HSE06": {"columns": "x | Q in u½Å | the cell's energy in eV above its own minimum, of Ga_As(-1) | of Ga_As(-2). Brackets mark a point that the curve leaves out, as one charge's electrons are changing their state there or before it, and a dash one that wasn't obtained.", "points": ["-4.04 | -9.80 | 2.556 | (3.917)", "-2.89 | -7.02 | 1.383 | (2.777)", "-1.85 | -4.49 | 0.588 | 1.645", "-0.87 | -2.12 | 0.135 | 0.771", "0.00 | 0.00 | 0.000 | 0.238", "0.25 | 0.61 | 0.011 | 0.137", "0.50 | 1.21 | 0.046 | 0.063", "0.75 | 1.82 | 0.104 | 0.016", "1.00 | 2.42 | 0.184 | 0.000", "1.75 | 4.24 | (0.390) | 0.158", "2.43 | 5.90 | – | 0.632", "3.07 | 7.44 | – | 1.437", "3.68 | 8.93 | – | 2.646"]}, "host_crystal": {"primitive_cell_Å": ["2.8340 -2.8341 0.0000", "-2.8340 0.0000 -2.8340", "2.8340 2.8341 0.0000"], "supercell_matrix": [[3, 6, 3], [3, 0, 3], [3, 0, -3]], "nearest_image_Å": 17, "means_over_directions_in_r²SCAN": {"optical_permittivity": 11.67, "static_permittivity": 13.6, "mean_longitudinal_optical_phonon_meV": 36}, "masses_of_one_band_and_valley_in_HSE06": {"electron": {"density_of_states": 0.061, "harmonic_mean": 0.061}, "hole": {"density_of_states": 0.58, "harmonic_mean": 0.13}}}, "notes_on_the_results": {"notes_with_values_in_HSE06_unless_they_name_another_method": ["In this host bonds that should be equal can come out slightly unequal. "]}, "run_times": ["HSE06 relaxation and search for lower electronic states in our DFT code, 3 runs (216 atoms): 22 to 42 s each on one H100.", "HSE06 in our DFT code: both charges' relaxations, the points of both curves, and the searches for lower electronic states (216 atoms): 276 s on one H100.", "HSE06 relaxation of the perfect supercell, and band edges in the primitive cell, in our DFT code (216 atoms): 13 s on one H200.", "HSE06 electron–phonon couplings with the band edges in our DFT code (216 atoms): 182 s on one H100.", "DD-r²SCAN in our DFT code: both charges' relaxations, the points of both curves, and the searches for lower electronic states (216 atoms): 378 s on one H100.", "DD-r²SCAN relaxation of the perfect supercell, and band edges in the primitive cell, in our DFT code (216 atoms): 17 s on one H100.", "HISS in our DFT code: both charges' relaxations, the points of both curves, and the searches for lower electronic states (216 atoms): 361 s on one H100.", "HISS relaxation of the perfect supercell, and band edges in the primitive cell, in our DFT code (216 atoms): 24 s on one H100.", "r²SCAN in our DFT code: both charges' relaxations, the points of both curves, and the searches for lower electronic states (216 atoms): 2,450 s on 32 vCPUs (AMD EPYC 9755).", "r²SCAN relaxation of the perfect supercell, and band edges in the primitive cell, in our DFT code (216 atoms): 34 s on 32 vCPUs (AMD EPYC)."]}